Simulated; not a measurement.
{"formula": "Na3Ga(PO4)2", "space_group": "P-1", "property": "band gap", "method": {"name": "HSE06, without phonons or spin–orbit coupling, but for the values that name the coupling", "program": "dft"}, "notes": ["Coordinates of k are in the reciprocal axes of the conventional cell."], "structure": {"cell": {"a": 8.79, "b": 8.865, "c": 9.233, "alpha": 89.29, "beta": 70.77, "gamma": 87.86}, "sites": [["Na", "2i", 0.0575, 0.076, 0.3219], ["Na", "2i", 0.073, 0.6624, 0.3872], ["Na", "2i", 0.1016, 0.2035, 0.9117], ["Na", "2i", 0.3078, 0.4103, 0.5709], ["Na", "2i", 0.3397, 0.7482, 0.6148], ["Na", "2i", 0.3517, 0.2622, 0.1852], ["Ga", "2i", 0.2518, 0.5797, 0.0125], ["Ga", "2i", 0.4759, 0.0785, 0.7472], ["P", "2i", 0.0315, 0.6007, 0.7897], ["P", "2i", 0.2798, 0.0975, 0.5139], ["P", "2i", 0.2863, 0.9101, 0.0496], ["P", "2i", 0.4668, 0.5755, 0.2353], ["O", "2i", 0.0353, 0.5578, 0.1442], ["O", "2i", 0.0996, 0.2772, 0.1542], ["O", "2i", 0.102, 0.5847, 0.6154], ["O", "2i", 0.1124, 0.8834, 0.1428], ["O", "2i", 0.1793, 0.2197, 0.4656], ["O", "2i", 0.1747, 0.6356, 0.8464], ["O", "2i", 0.2032, 0.9451, 0.5371], ["O", "2i", 0.2971, 0.0201, 0.9142], ["O", "2i", 0.3103, 0.157, 0.6599], ["O", "2i", 0.3176, 0.5305, 0.1943], ["O", "2i", 0.374, 0.7582, 0.9815], ["O", "2i", 0.3704, 0.986, 0.1512], ["O", "2i", 0.3806, 0.4123, 0.9093], ["O", "2i", 0.4272, 0.7338, 0.3113], ["O", "2i", 0.4521, 0.0864, 0.3862], ["O", "2i", 0.4965, 0.4605, 0.3464]], "relaxed_in": "r²SCAN", "starting_structure": "a measured one from the Crystallography Open Database"}, "values": {"band_gap_eV": 6.21, "gap_type": "indirect, but nearly direct", "valence_top_at": "zone-boundary point k = (0.5, 0, 0.5)", "conduction_bottom_at": "Γ", "least_direct_gap_eV": 6.24, "least_direct_gap_at": "Γ", "band_gap_with_spin_orbit_eV": 6.21}, "ground_state": {"method": "r²SCAN", "program": "dft", "energy_above_hull_meV_per_atom": 0, "band_gap_eV": 5.04, "magnetic_order": "none"}, "notes_on_the_results": {"notes": ["Spin–orbit coupling doesn't change the gap in r²SCAN on this structure, and so is taken not to change HSE06's."], "on_the_method": {"known_error": "In our tests on 19 crystals other than halides to which it gave over 6 eV, HSE06 missed the measured gap, mostly an edge of absorption, by 0.65 eV on average, and was usually too narrow."}}, "run_times": {"this_property": ["HSE06 single point with band energies (56 atoms, 12 k-points, bands at 6 k-points): 38 s on 32 vCPUs (AMD EPYC).", "r²SCAN+SOC single point with band energies (56 atoms, 3×3×3 k-mesh, with a search for the band edges over many further k-points): 67 s on 16 vCPUs (AMD EPYC).", "Together these used 38 vCPU-minutes.", "Of these, the runs added for a study of the band edges with spin–orbit coupling (methods run: r²SCAN+SOC) used 18 vCPU-minutes.", "A calculation may also rest on runs that weren't added for it."]}}